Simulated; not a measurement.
{"formula": "HoMoB4", "space_group": "Pbam", "property": "point defect", "of": {"defect": "C on B's site", "site": ["B", "4h", 0.1142, 0.5476, 0.5]}, "method": {"name": "r²SCAN supercell at one k-point, searched from several starting structures in PBEsol, corrected for its size, and set against HSE06's band edges", "program": "VASP 6.6.1, with our DFT code for the band edges and the permittivity, and pydefect 0.10.1 for the correction"}, "notes": ["Only the nearest neighbours are listed, so longer bonds may be left out.", "The remaining notes are on the crystal's structure and ground state.", "Ho is calculated as trivalent, with its 4f electrons held in the core, so their moment and levels are left out. Its PAW file is pslibrary's, regenerated with an added f projector that was set by agreement with VASP.", "In an intermetallic compound, boride, carbide or silicide of a transition metal, the gap in r²SCAN can be too wide as well as too narrow."], "caution": "Some of these results are doubtful; see the notes after them.", "structure": {"cell": {"a": 6.003, "b": 11.597, "c": 3.609}, "sites": [["Ho", "4g", 0.1274, 0.1494, 0], ["Mo", "4g", 0.129, 0.4168, 0], ["B", "4h", 0.0238, 0.6937, 0.5], ["B", "4h", 0.1142, 0.5476, 0.5], ["B", "4h", 0.1333, 0.9682, 0.5], ["B", "4h", 0.2132, 0.8139, 0.5]], "relaxed_in": "r²SCAN", "starting_structure": "a calculated one from the Materials Project"}, "values": {"host_band_gap_eV": 0.51, "stable_charges": [1, 0], "further_charges_may_be_stable": true, "transition_levels": [{"charges": "+1/0", "above_valence_band_eV": 0.5, "below_conduction_band_eV": 0.01, "kind": "shallow donor"}], "formation_energy_with_fermi_level_at_valence_band_top_eV": {"+1": 0.32, "0": 0.82}, "formation_energy_with_fermi_level_in_mid_gap_eV": 0.57, "growth_for_these_energies": {"favours_the_defect": "most", "chemical_potentials_from_elements_at_0_K_eV": {"C": -0.14, "B": -0.67}, "in_equilibrium_with": ["solid MoB from the Materials Project", "solid Ho₄B₃C₄ (structure by analogy)", "solid HoB₂C₂ from the Materials Project"]}}, "ground_state": {"method": "r²SCAN", "program": "our DFT code", "energy_above_hull_meV_per_atom": 0, "magnetic_order_without_4f_moments": "none"}, "notes_on_the_results": {"notes": ["Charges from +1 to −1 were calculated, in a supercell of 96 atoms whose images lie 9.4 Å apart. There, at one mean-value k-point, away from Γ, VASP relaxed twelve defect structures with PBEsol, and then, with r²SCAN, the best at each charge that the defect held. A relaxation stops, often at its first step in the second functional, once it is predicted to gain under 4 meV more in the first or 8 meV in the second, and that gain is counted. One that runs out of steps may have up to 50 meV left. The size correction (after Kumagai and Oba) uses a static permittivity of 29 to 35 by axis, from our DFT code's perturbation theory with r²SCAN. That functional gives this crystal a direct gap of only 0.46 eV, so the permittivity is a rough one, from a coarse k-mesh that avoids the points of high symmetry. Of three sites it is on the one that is lowest at a charge of +1, by 0.03 and 0.11 eV in PBEsol. Its other charges were started only there, and on another site its levels may differ. Of the four sites that B has, only three were calculated.", "Aligned by the mean electrostatic potential, HSE06's valence-band top lies 0.24 eV below r²SCAN's, and its conduction-band bottom 0.04 eV below r²SCAN's, whose gap is 0.31 eV with the supercell's settings. The 4f electrons of Ho are held in the core, so any band edge, level or trapping that they would bring is left out. Unless it is said below, a deep level stays put while those edges move, so its depth changes by that edge's shift.", "The level (+1/0) is shallow: no deeper state of its electron was found by a search that began in PBEsol, and a hydrogen-like model with a calculated band mass of 0.49 free-electron masses binds it by under 0.01 eV.", "At a charge of +1, it has 3 B at 1.69 to 1.72 Å, where B had 3 B at 1.77 Å.", "At a charge of −1 the extra electrons spread widely from each of the search's usual starting structures that settled in PBEsol, whose conduction band lies too low. So four distorted starting structures were relaxed again at a k-point where that band lies 0.14 eV higher. None gave a settled structure with those electrons localised in the gap. A DX centre isn't ruled out."], "on_the_method": {"known_error": "Twenty donors' levels were 0.15 eV from measured ones on average, but the seven deeper than 0.1 eV were 0.4 off and the worst 1.4; formation energies were 0.5 eV off for Schottky and Frenkel pairs, nearly all in halides, and a like calculation of neutral oxygen vacancies was 0.8 eV off."}}, "run_times": {"this_property": ["Our DFT code, r²SCAN single point (24 atoms, 32 k-points): 18 s on 4 vCPUs (Intel Xeon).", "Our DFT code, HSE06 single point with band energies (24 atoms, 64 k-points, bands at 6 k-points): 5.6 min on 16 vCPUs (Intel Xeon).", "Our DFT code, r²SCAN single point with band energies (24 atoms, 72 k-points, bands at 4 k-points): 20 s on 4 vCPUs (Intel Xeon).", "Our DFT code, r²SCAN DFPT permittivity and Born charges with their ground state (24 atoms, 30 k-points): 70 s on 16 vCPUs (AMD EPYC).", "Our DFT code, r²SCAN DFPT Γ-point phonons with their ground state (24 atoms, 30 k-points): 23 min on 16 vCPUs (Intel Xeon).", "pydefect, finite-size charge corrections, 11 runs: 2 to 3 s each on 4 vCPUs (AMD EPYC), summing to 27 s.", "Its runs, timed or not, include those on the perfect crystal, and any on an element, but not those behind its hull of competing phases."]}}